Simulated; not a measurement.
{"formula": "C", "space_group": "Fd-3m", "property": "the elastic constants, and the bulk, shear and Young's moduli", "method": {"name": "small strains, starting from the crystal as relaxed in BEEF-vdW", "program": "VASP 6.6.1", "run_in": "BEEF-vdW", "as_run": ["VASP strained the relaxed crystal, in BEEF-vdW."], "in_general": "The cell is strained slightly along each independent direction, its atoms are relaxed, and the elastic constants are read from the stresses, in the ground state's own method and magnetic order. The moduli are Hill's means for a dense polycrystal at 0 K. They say how a perfect crystal gives at first, and nothing of when it yields or breaks. Our DFT code, VASP or ABINIT gives the forces and stresses, and our own scripts fit the constants to them. Outside our DFT code they also relax the atoms, and they correct VASP's stress for its cutoff."}, "notes": ["VASP strained the relaxed crystal, in BEEF-vdW."], "structure": {"origin_choice": 2, "cell": {"a": 3.57}, "sites": [["C", "8a", 0.125, 0.125, 0.125]], "relaxed_in": "BEEF-vdW", "starting_structure": "a measured one from the Crystallography Open Database"}, "values": {"bulk_modulus_in_GPa": 430, "shear_modulus_in_GPa": 524, "Young's_modulus_in_GPa": 1117}, "notes_on_the_results": {"notes": ["Elastic constants in GPa (atoms relaxed under strains of about 1%): C₁₁ = 1058, C₁₂ = 116, C₄₄ = 562.", "A polycrystal, by Hill's mean: bulk modulus 430 GPa, shear modulus 524 GPa, Young's modulus 1117 GPa, Poisson's ratio 0.07."]}, "run_times": {"this_calculation": ["The learned potential PET-OMat, finite-difference Hessian to precondition DFT's relaxation, 2 runs (2 atoms): 8 to 9 s each on 4 vCPUs (AMD EPYC).", "VASP, BEEF-vdW relaxation in a fixed cell for the elastic constants, 2 runs (2 atoms, 12×12×12 k-mesh): 19 s (3 steps) and 20 s (2 steps) on 16 vCPUs.", "Together these used 12 vCPU-minutes."]}}